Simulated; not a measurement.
{"formula": "Sc3SeI4Cl3", "space_group": "P3m1", "property": "relaxed structure and formation energy", "method": {"name": "r²SCAN+rVV10", "program": "dft", "known_error": "On layered crystals in our tests, it missed measured formation enthalpies by 0.08 eV per atom and volumes by 1.9% on average. Its competing phases and elements may have used any of our builds. Put on one zero, their energies agreed within 0.13 meV per atom in nine of ten, but about one magnetic run in fifty ended in another state."}, "notes": ["A learned potential took the relaxation's first steps, and DFT finished it. No distortion of lower symmetry was looked for, except any that an order of spins or orbitals brings, so the crystal may be unstable against one.", "The values with spin–orbit coupling rest on a further run, with no atom moved. All the others leave it out.", "The hull is built from a list of measured and predicted phases of these elements, in the same method. Most of those were relaxed by a learned potential and then loosely by DFT, which in a few left the potential's cell as it was.", "In our tests the cohesive energies of 22 transition metals missed by 0.4 eV per atom on average, and a compound carries its elements' errors in proportion.", "A label such as I1 counts that element's sites, in the structure's order.", "Our list of phases has no other structure of this formula, so none was compared.", "The gap of a halide in r²SCAN+rVV10 is typically 25 to 35% too narrow, by our tests.", "With spin–orbit coupling a gap in r²SCAN+rVV10 is usually too narrow, so it needn't be nearer the real one than the gap without."], "values": {"formation_energy_eV_per_atom": -1.867, "energy_above_hull_meV_per_atom": 43, "cohesive_energy_eV_per_atom": 4.15, "band_gap_eV": 1.98, "gap_is_direct": true, "least_direct_gap_eV": 1.98, "density_g_per_cm3": 3.9, "volume_Å3_per_atom": 32.04, "magnetic_order": "none", "formation_energy_with_spin_orbit_eV_per_atom": -1.857, "band_gap_with_spin_orbit_eV": 1.74, "least_direct_gap_with_spin_orbit_eV": 1.74, "dimensions_of_bonding": 2, "is_polar": true, "nearest_neighbours_Å": {"Sc–Cl": 2.51, "Sc–Se": 2.61, "Sc–I": 2.88}, "neighbours": {"Sc": "2 Cl at 2.51 Å, 1 Se at 2.61 Å and 3 I (2 at 2.88 and 1 at 3.01 Å) [ScCl₂SeI₃ octahedron]", "Se": "3 Sc at 2.61 Å", "I1": "3 Sc at 3.01 Å", "I2": "2 Sc at 2.88 Å (96° apart)", "Cl": "2 Sc at 2.51 Å (93° apart)"}, "shortest_distances_of_other_pairs_Å": {"Sc–Sc": 3.63}, "lowest_mixture_of_other_formulas": [{"formula": "ScCl3", "space_group": "R-3", "share_of_atoms": 0.364, "formation_energy_eV_per_atom": -2.51, "structure_is_from": "the Materials Project"}, {"formula": "ScI3", "space_group": "R-3", "share_of_atoms": 0.364, "formation_energy_eV_per_atom": -1.437, "structure_is_by_analogy": true}, {"formula": "ScSeI", "space_group": "Pmmn", "share_of_atoms": 0.273, "formation_energy_eV_per_atom": -1.739, "structure_is_from": "Alexandria"}], "energy_above_that_mixture_meV_per_atom": 43}, "structure": {"cell": {"a": 7.921, "c": 6.487}, "sites": [["Sc", "3d", 0.1527, 0.8473, 0], ["Se", "1a", 0, 0, 0.2404], ["I", "1b", "1/3", "2/3", 0.7366], ["I", "3d", 0.5026, 0.4974, 0.2444], ["Cl", "3d", 0.8504, 0.1496, 0.7821]], "relaxed_in": "r²SCAN+rVV10", "before_relaxation": {"source": "a calculated one from the Open Quantum Materials Database", "space_group": "P3m1", "cell": {"a": 7.984, "c": 6.829}, "sites": [["Sc", "3d", 0.1528, 0.8472, 0], ["Se", "1a", 0, 0, 0.2285], ["I", "1b", "1/3", "2/3", 0.744], ["I", "3d", 0.5009, 0.4991, 0.2349], ["Cl", "3d", 0.8504, 0.1496, 0.7941]]}}, "notes_on_the_results": {"notes": ["Through its 1 Se, 3 I and 2 Cl, Sc shares edges with 4 Sc.", "The strongest bonds, judged by their lengths, form layers, and the shortest contact between those is I–I at 3.95 Å.", "The formation energy is relative to hcp Sc (ferromagnetic in r²SCAN+rVV10, unlike the real metal; the moments lower that metal by about 40 meV per Sc atom), trigonal Se, solid I₂ and Cl₂ molecules.", "No moments survive from a start with parallel spins.", "The band gap is direct, at Γ."]}, "run_times": {"relaxation_and_ground_state": ["The learned potential PET-MAD, first guess at the structure, which DFT may not use (11 atoms): 9 s on 4 vCPUs (Intel Xeon).", "r²SCAN+rVV10 single point, 2 runs (11 atoms): 12 s (3×3×3 k-mesh) and 43 s (36 k-points, spin-polarised) on 4 vCPUs (Intel Xeon).", "r²SCAN+rVV10 relaxation (11 atoms, 36 k-points, 8 steps): 41 s on 4 vCPUs (Intel Xeon).", "r²SCAN+rVV10 relaxation (11 atoms, 150 k-points, 2 steps): 21 s on 16 vCPUs (Intel Xeon).", "r²SCAN+rVV10 single point with band energies (11 atoms, 36 k-points, bands at 51 k-points): 13 s on 16 vCPUs (Intel Xeon).", "r²SCAN+rVV10 single point with band energies (11 atoms, 36 k-points, bands at 11 k-points): 17 s on 4 vCPUs (Intel Xeon).", "r²SCAN+rVV10+SOC single point with band energies, 2 runs (11 atoms, 3×3×3 k-mesh): 11 s (bands at 6 k-points) and 21 s (with a search for the band edges over many further k-points) on 16 vCPUs (Intel Xeon).", "Together these used 26 vCPU-minutes."]}}